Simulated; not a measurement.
{"formula": "Hf2Ag", "space_group": "I4/mmm", "property": "pair of antisites", "of": {"defect": "Ag and Hf on each other's sites", "charge": 0}, "method": {"name": "r²SCAN supercell, relaxed in a fixed cell", "program": "dft", "known_error": "It wasn't checked against measurement; in our tests larger cells changed it by up to 0.52 eV, and may change it by more where the two atoms aren't neighbours or leave their sites."}, "notes": ["Two nearby atoms of unlike elements, from among Ag and Hf, were exchanged in a supercell of 54 atoms that repeats every 9.6 Å, and all atoms were relaxed in the fixed cell.", "The values leave out spin–orbit coupling."], "values": {"energy_to_exchange_two_nearby_atoms_eV": 2.61}, "structure": {"cell": {"a": 3.206, "c": 11.943}, "sites": [["Hf", "4e", 0, 0, 0.3353], ["Ag", "2a", 0, 0, 0]], "relaxed_in": "r²SCAN", "starting_structure": "a calculated one from the Materials Project"}, "ground_state": {"method": "r²SCAN", "program": "dft", "energy_above_hull_meV_per_atom": 0, "magnetic_order": "none"}, "notes_on_the_results": {"notes": ["The pair is Ag–Hf (3.00 Å), whose exchange takes 2.61 eV.", "The mean distance to the atoms that were nearest to each site goes from 3.07 to 3.11 Å with Hf on Ag's site (7 Hf and 5 Ag, which end at 2.79 to 3.43 Å) and from 3.08 to 3.06 Å with Ag on Hf's site (9 Hf and 3 Ag, which end at 2.79 to 3.39 Å). Those atoms are each site's nearest before the swap, and needn't be so afterwards.", "The exchanged atoms' moments: Hf +0.3 μB, against +0.0 on its own site. Each is counted in a sphere whose size follows the atom's shortest bond, so part of a change can come from that. It has a moment of 1.00 μB.", "A learned potential (PET-OMat) gave DFT its first guess, and found no other low minimum by pushing the atoms around this pair, leaving aside any in which it goes back."]}, "run_times": {"this_property": ["The learned potential PET-OMat, relaxations of a supercell with an antisite pair (54 atoms, 1 defect position): 20 s on 16 vCPUs (AMD EPYC).", "r²SCAN relaxation in a fixed cell, 3 runs (54 atoms, 3×3×3 k-mesh): from 2.2 min (4 steps) to 5.3 min (spin-polarised, 5 steps) on 16 vCPUs (AMD EPYC), summing to 9.9 min.", "r²SCAN single point (54 atoms, 3×3×3 k-mesh, spin-polarised): 3.9 min on 16 vCPUs (AMD EPYC).", "r²SCAN single point, 2 runs (3 atoms): 6 s (486 k-points) and 12 s (2,700 k-points) on 4 vCPUs (AMD EPYC).", "r²SCAN single point (54 atoms, 150 k-points, spin-polarised): 7.7 min on 32 vCPUs (AMD EPYC).", "Together these used 7.9 vCPU-hours.", "Its runs, timed or not, include those on the perfect crystal."]}}